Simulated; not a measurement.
{"formula": "Na2AgYF6", "space_group": "P2_1/c", "property": "spin–orbit splittings at the band edges", "method": {"name": "r²SCAN with spin–orbit coupling", "program": "dft", "known_error": "In our tests on 11 semiconductors with no atom heavier than tellurium, r²SCAN's split-off energies were typically 5% under the measured ones (in Carrier and Wei, arXiv:cond-mat/0403409), while its gaps are usually too narrow, and its spin splittings have had only one test against measurement (Sakano et al., arXiv:1205.3005)."}, "notes": ["The bands, and so the gap, were made self-consistent with spin–orbit coupling, with no atom moved.", "The crystal has an inversion, which with time reversal keeps every level twofold, so no band's spins are split.", "Coordinates of k are in the reciprocal axes of the conventional cell.", "The remaining notes are on the crystal's structure and ground state.", "r²SCAN puts Cu's and Ag's filled d levels too high, so such a compound's gap is typically 1 to 2 eV too narrow, and can close."], "structure": {"cell": {"a": 5.833, "b": 5.95, "c": 10.374, "beta": 123.08}, "sites": [["Na", "4e", 0.21, 0.0302, 0.7148], ["Ag", "2a", 0, 0, 0], ["Y", "2d", 0.5, 0, 0.5], ["F", "4e", 0.1492, 0.1697, 0.475], ["F", "4e", 0.2013, 0.7345, 0.3706], ["F", "4e", 0.4413, 0.1436, 0.2918]], "relaxed_in": "r²SCAN", "starting_structure": "a calculated one from the Alexandria database"}, "values": {"r²SCAN_gap_without_the_coupling_eV": 3.33, "r²SCAN_gap_with_the_coupling_eV": 3.28, "valence_top_at": "zone-boundary point k = (0.5, 0, 0)", "conduction_bottom_at": "Γ", "valence_spin_splitting_meV": 0, "valence_spin_splitting_coefficient_α_eV_Å": 0, "conduction_spin_splitting_meV": 0, "conduction_spin_splitting_coefficient_α_eV_Å": 0}, "ground_state": {"method": "r²SCAN", "program": "dft", "energy_above_hull_meV_per_atom": 87, "magnetic_order": "none"}, "notes_on_the_results": {"notes": ["Without the coupling, neither edge is a threefold level that lies clear of the other bands, so no split-off energy is given."]}, "run_times": {"this_property": ["r²SCAN+SOC single point with band energies (20 atoms, 36 k-points, with a search for the band edges over many further k-points): 24 s on 16 vCPUs (Intel Xeon)."]}}